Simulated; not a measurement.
{"formula": "Sc6Ga2Sn", "space_group": "Immm", "property": "Bader charges", "method": {"name": "r²SCAN, with Bader's analysis of the density", "program": "our DFT code", "known_error": "In our tests on over 100 crystals, our DFT code's and VASP's mean charges of an element differed by 0.01 e in the median, and by about 0.3 e at most, in perchlorates, where our DFT code's match a calculation with all the electrons."}, "notes": ["Sites are numbered by element in the order of the structure's list, and are given only where an element's atoms differ by 0.05 e or more.", "A Bader charge is not an oxidation state: in a salt it's usually smaller, and in an alloy it also counts how the atoms share the space.", "Our own script averages the atoms' charges, and gives any maximum of the density on a bond between two like atoms of a non-metal or metalloid to those atoms.", "Electrons between the atoms, as in an electride, count as an atom's unless the density has a maximum there.", "The values leave out spin–orbit coupling."], "caution": "The crystal's structure or ground state is in some doubt; see the notes after the results.", "structure": {"cell": {"a": 8.89, "b": 8.932, "c": 10.025}, "sites": [["Sc", "8l", 0, 0.2025, 0.1792], ["Sc", "8m", 0.2961, 0, 0.2441], ["Sc", "8n", 0.3109, 0.282, 0], ["Ga", "4e", 0.1515, 0, 0], ["Ga", "4i", 0, 0, 0.3771], ["Sn", "2b", 0, 0.5, 0.5], ["Sn", "2d", 0.5, 0, 0.5]], "relaxed_in": "r²SCAN", "starting_structure": "a calculated one from the Alexandria database"}, "values": {"mean_charges_e": {"Sc": 1.12, "Ga": -2.17, "Sn": -2.39}, "charges_of_unlike_sites_e": {"Sc1": 1.13, "Sc2": 0.93, "Sc3": 1.31, "Ga1": -2.12, "Ga2": -2.21, "Sn1": -2.09, "Sn2": -2.69}, "mean_basin_volumes_Å3": {"Sc": 16.2, "Ga": 29.9, "Sn": 42.4}}, "ground_state": {"method": "r²SCAN", "program": "our DFT code", "energy_above_hull_meV_per_atom": 42, "magnetic_order": "ferromagnetic"}, "notes_on_the_results": {"notes": ["The remaining notes are on the crystal's structure and ground state.", "DFT often gives a metal weak moments that the real one lacks, so this one's may not be real."]}, "run_times": {"this_property": ["Our DFT code, r²SCAN single point with Bader charges (18 atoms, 6×6×6 k-mesh, spin-polarised): 2.0 min on 16 vCPUs (Intel Xeon)."]}}